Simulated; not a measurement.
{"step": "Co(CO)3(NO)* → Co(CO)2(NO)* + CO*", "covered_by": "N(CH3)2*, 3 in the cell, or 2.7 a nm²", "face": "CoSi₂(111)", "about": "Part of a network of reactions for the thermal atomic layer deposition of CoSi2 on itself. The slab was cut from the crystal at rev-vdW-DF2's lattice (a = 5.349 Å), and is 10.7 Å thick, with its lowest 50% of atoms held and Si outermost. In rev-vdW-DF2 it had the lowest surface energy of 18 endings of 9 low-index faces that aren't polar, each in its smallest cell, at chemical potentials midway between those of the film's equilibria with its two neighbouring solids. In rev-vdW-DF2's tests of this slab with Cl, CO and an adatom, a finer k-mesh than the energies' moved an energy of adsorption by up to 0.02 eV (1.6%), a wider cell (where the site was the same) by 0.01 eV (1.2%), and more held layers by 0.09 eV (7.5%), where the percentages are of those energies' mean size.", "method": "Plane-wave PAW DFT in our DFT code. rev-vdW-DF2 made the structures and vibrations, from starts that learned potentials proposed, and r²SCAN+rVV10, optB88-vdW and RPBE are single points on those structures. optB88-vdW is close kin to rev-vdW-DF2, so their agreement shows little. RPBE has no dispersion, so it binds large fragments too weakly, to the slab and to each other. A star marks what is adsorbed. Energies are electronic, with no zero-point energy unless they say so. PET-MAD ran with D3 dispersion. The slab is Co36Si72, with its lowest 54 atoms held, in a cell of 1.12 nm² by 30 Å, with a dipole correction. Its k-mesh is 2×2 shifted for structures and 3×3 shifted for energies, which are extrapolated from a Gaussian smearing of 0.2 eV. Each energy had a search for lower electronic states. rev-vdW-DF2's also tested for a magnet, and the other methods have spin only where it found one. In a bond or a structure the slab's atoms are marked (s) and the layer's (l), and z is from the slab's highest atom under the layer alone. Atoms count as bonded within 1.22 times the sum of their covalent radii plus 0.1 Å, and hollows of different stacking aren't told apart. Wavenumbers are with the slab held still, so by the reduced mass the stretch of a bond to one of its atoms is too low, by up to about half where that atom is much the lighter. The layer is held still too, so the stretch of a heavy atom's bond to one of its light atoms can be several times too low. The layer's copies are spectators, and whatever the equation names is added to them. Every structure has that same count, which stay whole on the slab but are arranged anew, and its energy is taken against the layer alone, as its own search arranged it, which needn't be the lowest way. What is added can squeeze the spectators into the rest of a small cell, which can cost more than on a wide face at this coverage. Only a metal atom that is added, bare or in a complex, may bond to spectators, and not if one of its ligands is their like. Any other bond to one counts as another species, and so as another step. Whether such a layer would form, or last at a process's temperature, isn't tested here. Each reactant and product is at its lowest found, in a cell of its own with the whole layer. But Co(CO)3(NO)* was sought by landing the free molecule, so a lower form may lie behind a barrier. A path may pass through such a form, and the values still count from the given one.", "the_layer_alone_in_rev-vdW-DF2": {"copies_by_their_bonds": {"N to 1 Co and 1 Si": 3}}, "search": "The learned potential PET-MAD began 18 scans and 40 guesses with the bonds half made, tried tops in 32 further arrangements of the spectators, and refined the lowest. DFT tried 3 of its lowest paths, and a lower one may exist. Moves between sites, of the spectators too, are taken to be faster than the step.", "known_errors": ["Against 15 barriers of small molecules on Ru, Rh, Ir and NiAl, derived from measurements (three are those of functionals that match molecular beams, one of them RPBE), the mean absolute error was 0.41 eV (46% of the mean size) in rev-vdW-DF2, 0.50 (55%) in r²SCAN+rVV10, 0.35 (39%) in optB88-vdW and 0.16 (18%) in RPBE. On average rev-vdW-DF2 put the 7 from the gas 0.56 eV (77%) too low, the 5 splittings on the surface 0.29 eV (31%) too low and the 3 recombinations 0.28 eV (22%) too high. In rev-vdW-DF2, 29 differences between them of over 0.2 eV (0.87 on average) were 58% off, and 86% had the right sign. So rev-vdW-DF2 missed our pass mark (0.2 eV and 25%, with differences under 50% off and 85% right in sign). RPBE met it. Trends between faces are barely tested. No measured case had a halogen, a precursor or a large ligand, or was on Mo or a silicide.", "In all 26 whole reactions that were checked against tabulated enthalpies (of metal halides, carbonyls and RuO₄), all four methods put the way from the gaseous precursor to the film too far uphill, by a mean 1.6 to 1.9 eV a molecule (47% to 57% of the mean size). Their spread doesn't show this error, and how it's shared among the steps is unknown.", "That check is of clean faces. Among spectators only two values were checked, water's binding among O on Ru and CO's barrier to burning among O on Rh (with 0.44 of a layer, against the measured 0.5), and the mean absolute error was 0.18 eV (20% of the mean size) in rev-vdW-DF2, 0.33 (37%) in r²SCAN+rVV10, 0.18 (21%) in optB88-vdW and 0.27 (30%) in RPBE. These are too few for a pass.", "A lower arrangement may exist. A fragment that is no step's reactant has seldom had such a start.", "Of 161 random states and tops on covered faces, a search twice as long from another seed found one lower by over 0.1 eV for 29 (18%), by 1.12 eV at most, and only a higher one for 25. It found one for 1 of the 2 that had none.", "In 14 random cases with no spin in the narrower cells, VASP's r²SCAN+rVV10 gave the saddles' heights over their two ends within 0.008 eV of this program's on average (1.0% of their mean size), and 0.04 eV at worst."], "outcome": "The top is a saddle that was converged on DFT's forces, with a negative curvature along its mode. DFT relaxations from its two sides gave the structures before and after it. Those could stop at 0.05 eV/Å, so either may be a shelf and no true minimum. It's the highest point of a path of several stages, not all of which DFT followed.", "top_above_the_reactants_eV": {"covered": {"rev-vdW-DF2": 0.51, "r²SCAN+rVV10": 0.35, "optB88-vdW": 0.61, "RPBE": 1.45, "range": "1.10 eV, 151% of their mean size (0.26 eV without RPBE)"}, "clean": {"rev-vdW-DF2": 0.59, "r²SCAN+rVV10": 0.56, "optB88-vdW": 0.63, "RPBE": 0.92}}, "top_above_the_free_molecule_eV": {"covered": {"rev-vdW-DF2": -0.09, "r²SCAN+rVV10": -0.32, "optB88-vdW": -0.21, "RPBE": 1.94, "range": "2.26 eV, 353% of their mean size (0.23 eV without RPBE)", "signs": "differ, but only by RPBE's"}, "clean": {"rev-vdW-DF2": 0.2, "r²SCAN+rVV10": 0.09, "optB88-vdW": 0.11, "RPBE": 1.13}}, "rise_of_the_top_from_the_clean_face_eV": {"rev-vdW-DF2": -0.28, "r²SCAN+rVV10": -0.42, "optB88-vdW": -0.32, "RPBE": 0.81, "range": "1.23 eV, 269% of their mean size (0.14 eV without RPBE)", "signs": "differ, but only by RPBE's"}, "rates": {"about": "By transition-state theory, at kT/h over the highest in free energy of the top and the two sides, with no tunnelling, diffusion or count of equivalent paths. Where two fragments meet, a constant is per site, and is to be multiplied by both coverages. The adsorbate's atoms vibrate harmonically on a rigid slab, with imaginary modes and those under 50 cm⁻¹ raised to that, which understates the entropy of what is loosely bound. They leave out the layer's own vibrations and the entropy of its arrangements. The products apart have no energy here, so no rise to them is counted.", "°C": [200, 300, 400], "forward": {"rev-vdW-DF2_zero_point_change_to_the_top_eV": -0.05, "rev-vdW-DF2_prefactor_over_the_top_at_300_°C_per_s": "2.8e+10", "log10_rate_constant_per_s": {"rev-vdW-DF2": [5.6, 6.5, 7.1], "r²SCAN+rVV10": [7.2, 7.8, 8.2], "optB88-vdW": [4.6, 5.6, 6.3], "RPBE": [-4.5, -1.9, 0.0], "range": [11.7, 9.7, 8.2], "range_without_RPBE": [2.6, 2.2, 1.9]}}, "from_the_gas": {"about": "Of an ideal gas that is trapped at every collision, and then either leaves or takes this step, on 15 sites a nm². It assumes a free way to where the path begins, which may be a ready hole in the layer, so the real chance may be orders of magnitude lower.", "collisions_per_site_and_s_at_10_Pa": [6100.0, 5600.0, 5100.0], "log10_chance_per_collision_if_the_way_in_is_free": {"rev-vdW-DF2": [-5.5, -5.6, -5.6], "r²SCAN+rVV10": [-2.9, -3.5, -3.8], "optB88-vdW": [-4.2, -4.5, -4.6], "RPBE": [-27.1, -23.4, -20.8], "range": [24.2, 19.9, 17.0], "range_without_RPBE": [2.6, 2.1, 1.8]}}}, "in_rev-vdW-DF2": {"apart": {"Co(CO)3(NO)*": "it lies clear of the slab"}, "along_the_path": {"before": {"eV_against_the_top_on_the_structures_mesh": -0.35, "parting_Co1–C4_Å": 1.78, "bonded": "Co to 1 Si; N to 1 Si"}, "top": {"eV_against_the_top_on_the_structures_mesh": 0.0, "parting_Co1–C4_Å": 2.0, "bonded": "Co to 1 Co and 1 Si; C to 1 Si; N to 1 Si"}, "after": {"eV_against_the_top_on_the_structures_mesh": -1.03, "parting_Co1–C4_Å": 3.35, "bonded": "Co to 1 Co and 2 Si; C to 1 Co; N to 1 Si"}}, "at_the_top": {"bonds_to_the_slab_Å": {"Co1–Si(s)": [2.37], "Co1–Co(s)": [2.78], "C4–Si(s)": [1.96], "N8–Si(s)": [1.9]}, "own_bonds_Å": {"Co1–C2": 1.78, "C2–O3": 1.16, "Co1–C4": 2.0, "C4–O5": 1.2, "Co1–C6": 1.77, "C6–O7": 1.15, "Co1–N8": 1.9, "N8–O9": 1.25}, "bader_charge_e": -1.52, "bader_charges_e": {"Co1": 0.56, "C2": 0.87, "O3": -1.14, "C4": 0.38, "O5": -1.11, "C6": 1.0, "O7": -1.12, "N8": -0.48, "O9": -0.48}, "work_function_eV": {"the_layer_alone": 3.5, "with_it": 4.31}, "wavenumbers_cm-1": "54i 51 67 79 86 106 116 127 142 209 265 291 319 329 335 369 388 452 481 490 515 538 600 1304 1676 1925 2011", "to_the_nearest_spectators_Å": ["O9–H(l) 2.22", "C2–H(l) 2.50", "O7–H(l) 2.59"], "structure_Å": "Co1 0.00 0.00 1.83; C2 -0.43 1.57 2.53; O3 -0.90 2.45 3.13; C4 -1.96 -0.16 1.44; O5 -2.84 -0.48 2.19; C6 -0.34 -1.05 3.22; O7 -0.60 -1.71 4.12; N8 1.78 -0.66 1.80; O9 2.28 -1.26 2.78; Co(s) 0.77 0.70 -0.75; Si(s) -1.02 -0.53 -0.24; Si(s) 2.56 -0.51 0.08; H(l) 4.39 -0.59 2.93; H(l) 1.91 2.25 3.09; H(l) -0.28 -4.00 2.94"}}, "notes": ["On the clean face, the saddle's mode hardly changes the reacting Co–C distance, so it's mainly another motion, such as a turn, a slide or an approach to the slab.", "The two faces' tops are bound in unlike ways, so their difference includes a change of path.", "In RPBE the reactant lies above the free molecule at this structure, so barriers and rates from that state mean little there."], "doubts": ["The barrier to getting through the layer from the gas has no estimate here, and may be what limits this step."], "run_times": ["a search for a fragment's layers with the learned potential PET-MAD (189 atoms): 5,840 s on 16 vCPUs (AMD EPYC).", "anneals by molecular dynamics, and relaxations with a learned potential, and not DFT (135 atoms): 109 s on one shared H100.", "relaxations with a learned potential, and not DFT (135 atoms): 1 s on one shared H100.", "rev-vdW-DF2 relaxation of a slab in our DFT code, 5 runs (135 atoms): 63 to 108 s each on 16 vCPUs (AMD EPYC).", "rev-vdW-DF2 single point on a slab in our DFT code, with a search for lower electronic states, 3 runs (135 to 144 atoms): 88 to 631 s each on 16 vCPUs (AMD EPYC, Intel Xeon).", "a search for a fragment's poses with the learned potential PET-MAD (117 atoms): 1,436 s on 16 vCPUs (AMD EPYC).", "a search for a step's saddles with the learned potential PET-MAD, 2 runs (117 to 144 atoms): 3,828 to 4,466 s each on 16 vCPUs (AMD EPYC).", "a search for a fragment's poses among spectators with the learned potential PET-MAD (144 atoms): 981 s on 16 vCPUs (Intel Xeon).", "rev-vdW-DF2 search for a saddle and its ends in our DFT code, with the learned potential PET-MAD choosing the steps (144 atoms): 3,768 s on 16 vCPUs (AMD EPYC).", "r²SCAN+rVV10 single point on a slab in our DFT code, with a search for lower electronic states, 2 runs (135 to 144 atoms): 334 to 429 s each on 16 vCPUs (AMD EPYC, Intel Xeon).", "optB88-vdW single point on a slab in our DFT code, with a search for lower electronic states, 2 runs (135 to 144 atoms): 55 to 180 s each on 16 vCPUs (AMD EPYC, Intel Xeon).", "RPBE single point on a slab in our DFT code, with a search for lower electronic states, 2 runs (135 to 144 atoms): 52 to 82 s each on 16 vCPUs (AMD EPYC).", "rev-vdW-DF2 force constants of an adsorbate by finite differences in our DFT code, 2 runs (144 atoms): 619 to 762 s each on 16 vCPUs (Intel Xeon)."]}